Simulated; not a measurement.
{"formula": "Cu2GeTe3", "space_group": "Imm2", "property": "Seebeck coefficient against doping and temperature", "of": {"carriers": "holes"}, "method": {"name": "Boltzmann equation at a constant relaxation time, on r²SCAN's bands with spin–orbit coupling and without rVV10", "program": "The DFT code and BoltzTraP2 26.3.1", "known_error": "In our tests on six undoped semimetals at 300 K, it had the wrong sign in four, and missed the measured coefficients by 9 to 177 μV/K. Our only test on a doped crystal whose bands overlap by over 0.1 eV in r²SCAN was Cu₃SbSe₄, which is really a semiconductor, and there it missed measured coefficients by up to 340 μV/K."}, "notes": ["BoltzTraP2 interpolated the bands from 763 k-points that symmetry leaves distinct, and misses further points near the edges by about 5 meV.", "Each mass is that of one parabolic band with as many holes and the same conductivity or Seebeck coefficient. Those are of the holes alone, and count the undoped crystal's own among them.", "The values without an axis are for grains of all orientations side by side.", "While one sign of carrier conducts, the coefficient depends on how the relaxation time changes with energy, and not on its length. The second set of values has scattering in proportion to the density of states, which in doped crystals missed measurements by more, nearly always falling short, and sometimes had the wrong sign. Among undoped semimetals it had the measured sign in CoSi, NbP, NbAs and TaAs, but on r²SCAN's bands not in Fe₂VAl.", "Doping only moves the Fermi level in the static crystal's bands, which is crude at 10²¹ per cm³. Phonon drag and polarons are left out, and whether the crystal can be so doped or so heated isn't calculated.", "The remaining notes are on the crystal's structure and ground state.", "r²SCAN+rVV10 puts Cu's and Ag's filled d levels too high, so such a compound's gap is typically 0.6 to 1.1 eV too narrow, and can close."], "caution": "Some of these results are doubtful; see the notes after them.", "values": {"net_doping_per_cm3": [1e+18, 1e+19, 1e+20, 1e+21], "seebeck_coefficient_microvolt_per_K": {"300 K": [-1, -1, 2, 20], "600 K": [-1, -1, 4, 37], "900 K": [1, 2, 7, 48]}, "seebeck_coefficient_with_scattering_by_density_of_states_microvolt_per_K": {"300 K": [-9, -9, -8, 9], "600 K": [-14, -14, -11, 12], "900 K": [-15, -15, -13, 8]}, "seebeck_coefficient_by_axis_microvolt_per_K": {"a": {"300 K": [-10, -9, -4, 21], "600 K": [-18, -17, -10, 35], "900 K": [-23, -22, -15, 39]}, "b": {"300 K": [-7, -7, -7, 14], "600 K": [-9, -9, -7, 29], "900 K": [-2, -1, 2, 46]}, "c": {"300 K": [18, 18, 19, 22], "600 K": [36, 36, 37, 44], "900 K": [51, 51, 53, 63]}}, "conductivity_over_relaxation_time_1e18_per_ohm_m_s": {"300 K": [39, 39, 39, 52], "600 K": [42, 42, 42, 54], "900 K": [46, 46, 46, 56]}, "conductivity_over_relaxation_time_by_axis_1e18_per_ohm_m_s": {"a": {"300 K": [57, 56, 56, 74], "600 K": [63, 63, 62, 76], "900 K": [72, 72, 71, 80]}, "b": {"300 K": [28, 28, 28, 28], "600 K": [29, 29, 28, 30], "900 K": [30, 30, 30, 33]}, "c": {"300 K": [33, 33, 35, 54], "600 K": [34, 34, 36, 55], "900 K": [36, 36, 38, 56]}}, "undoped_seebeck_coefficient_microvolt_per_K": {"300 K": -1, "600 K": -1, "900 K": 1}, "undoped_seebeck_coefficient_with_scattering_by_density_of_states_microvolt_per_K": {"300 K": -9, "600 K": -14, "900 K": -15}, "undoped_seebeck_coefficient_by_axis_microvolt_per_K": {"a": {"300 K": -10, "600 K": -18, "900 K": -23}, "b": {"300 K": -7, "600 K": -9, "900 K": -2}, "c": {"300 K": 18, "600 K": 36, "900 K": 51}}, "undoped_conductivity_over_relaxation_time_1e18_per_ohm_m_s": {"300 K": 39, "600 K": 42, "900 K": 46}, "undoped_conductivity_over_relaxation_time_by_axis_1e18_per_ohm_m_s": {"a": {"300 K": 57, "600 K": 63, "900 K": 72}, "b": {"300 K": 28, "600 K": 29, "900 K": 30}, "c": {"300 K": 33, "600 K": 34, "900 K": 36}}, "undoped_carriers_of_each_sign_per_cm3": {"300 K": 3.2e+20, "600 K": 3.6e+20, "900 K": 4.3e+20}, "fermi_level_below_the_valence_band_top_eV": {"300 K": [0.25, 0.25, 0.27, 0.42], "600 K": [0.24, 0.24, 0.26, 0.42], "900 K": [0.24, 0.24, 0.26, 0.41]}, "conductivity_mass_in_electron_masses": {"300 K": [0.56, 0.56, 0.57, 0.65], "600 K": [0.58, 0.58, 0.59, 0.66], "900 K": [0.61, 0.61, 0.62, 0.68]}, "seebeck_mass_in_electron_masses": {"300 K": [0.86, 0.86, 0.91, 1.2], "600 K": [0.91, 0.92, 0.95, 1.2], "900 K": [0.99, 1.0, 1.0, 1.2]}, "highest_power_factor_over_relaxation_time_1e10_W_per_m_K2_s": {"300 K": 2.1, "600 K": 7.4, "900 K": 13}, "doping_at_that_power_factor_per_cm3": {"300 K": 1e+21, "600 K": 1e+21, "900 K": 1e+21}, "seebeck_coefficient_at_that_power_factor_microvolt_per_K": {"300 K": 20, "600 K": 37, "900 K": 48}, "overlap_of_these_bands_eV": 0.52}, "structure": {"cell": {"a": 4.27, "b": 12.586, "c": 5.89}, "sites": [["Cu", "4d", 0, 0.3325, 0], ["Ge", "2a", 0, 0, 0.0246], ["Te", "2b", 0, 0.5, 0.2435], ["Te", "4d", 0, 0.173, 0.2672]], "relaxed_in": "r²SCAN+rVV10", "starting_structure": "a calculated one from the Materials Project"}, "ground_state": {"method": "r²SCAN+rVV10", "program": "dft", "energy_above_hull_meV_per_atom": 15, "magnetic_order": "none"}, "notes_on_the_results": {"notes": ["The undoped crystal's own electrons and holes change the coefficient by 10 μV/K or more up to 10²¹ per cm³ at 300 K, up to 10²¹ at 600 K and up to 10²¹ at 900 K, and the second set's often at heavier doping and lower temperature too. Those values, of which some even have their sign reversed, hang on the overlap, and on giving electrons and holes the same relaxation time. r²SCAN can close a real gap.", "The bands have an overlap of 0.52 eV, against an overlap of 0.54 eV without spin–orbit coupling. A narrow gap or an overlap can change much with the method, and these results with it.", "Within 0.3 eV of their top, the valence bands have maxima at a point near k = (0, 0.07, 0.01) (one valley, with one spin). Here k is in the reciprocal axes of the conventional cell. Valleys with a barrier of under 15 meV between them count as one. Where the coupling parts the spins, a valley that is named for a point may lie beside it.", "If the real crystal has a gap, even HSE06 may leave it too narrow or closed, since the structure was relaxed without one, which can move the bonds that set it.", "The undoped values hang on the overlap, and the coefficient above all on the assumption that electrons and holes have the same relaxation time. At 900 K the two sets disagree even in its sign, so the bands alone don't settle it.", "The highest power factor is sought among the dopings of 10¹⁷ to 10²¹ per cm³ that give the coefficient the carriers' own sign, and leave the Fermi level within 0.5 eV of the overlap. At 300, 600 and 900 K it is still rising at one of those limits. At 300, 600 and 900 K its coefficient is under 100 μV/K in size, so the carriers' own conduction of heat would leave a poor thermoelectric."]}, "run_times": {"this_property": ["r²SCAN single point, 2 runs (6 atoms): 5 s (64 k-points) and 21 s (560 k-points) on 4 vCPUs (Intel Xeon).", "r²SCAN single point with band energies, 2 runs (6 atoms, 320 k-points): 12 s (bands at 233 k-points) and 36 s (bands at 713 k-points) on 16 vCPUs (Intel Xeon).", "r²SCAN single point with band energies, 2 runs (6 atoms, 320 k-points): 24 s (bands at 22 k-points) and 30 s (bands at 19 k-points) on 4 vCPUs (Intel Xeon).", "r²SCAN+SOC single point with band energies, 4 runs (6 atoms, 320 k-points): from 40 s (bands at 50 k-points) to 2.3 min (bands at 212 k-points) on 16 vCPUs, summing to 6.0 min.", "BoltzTraP2, band interpolation and Boltzmann transport (6 atoms, 12 bands, 763 irreducible k-points): 26 s on 4 vCPUs (Intel Xeon).", "BoltzTraP2, band interpolation and search for valleys (6 atoms, 12 bands, 763 irreducible k-points): 22 s on 4 vCPUs (Intel Xeon).", "Together these used 2.0 vCPU-hours."]}}